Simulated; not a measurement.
{"material": "amorphous SiO₂/largely crystalline HfO₂ with an oxide layer of Ti, at 10.9×10¹⁴ cations/cm²", "family": "thinner and thicker dipole layers between amorphous silica and largely crystalline hafnia", "design": {"dopant": "Ti", "codopant": null, "share": 50, "cations": 12}, "added_cations_1e14_per_cm2": {"Ti": 10.88}, "method": "Learned potentials made this structure. NEP89 quenched the two films, and PET-MAD relaxed them, and then, with every mass set to 25 u, melted the middle of the stack at 5000 K, held it at 3200 K for 4.5 ps, cooled it to 1400 K in 9 ps and then to 100 K, and relaxed it. r²SCAN at 500 eV (PAW, Γ point, dipole correction) then relaxed it for up to 12 steps, towards 0.12 eV/Å. Atoms tagged 0 stayed where the potentials put them, and those tagged 2 moved as one body. The undoped stacks' and crystalline oxides' values were calculated beforehand in the DFT code, with the same PAW files. A threshold shift is the vacuum step of a blank, which is the same stack with a layer of HfO₂, less this stack's. The blank's layer has as many cations as this one. What HSE06 adds to the blank is taken from a blank with eight. No cell was tested for whether bonds still join the silica to the hafnia.", "check_against_measurements": "At this dose the method failed its check. With La, Al and Y, mean shifts from the blank were 0.37 V off, where predicting no shift gives 0.29, though the three came out in the measured order. From the stack with no layer, which wasn't the check's zero, they were 0.20 V off. The measured values were interpolated or scaled from other doses, and the other elements and quantities are unchecked at this one. Measured with Ti alone, in other stacks: about +0.25 V for 1 nm of its oxide (Maeng et al., Applied Physics Letters 96, 082905, 2010).", "limits": "There is no silicon channel, gate metal or fixed charge, and the layer was put at the interface by hand. The potentials have no explicit long-range electrostatics. PET-MAD's energies favour large dipoles more than r²SCAN's do, so it probably exaggerates differences between layers. The slab's free faces can set its gap. The melt's height is fixed by an assumed volume for each oxide, which the added thickness mostly repeats.", "note": "This is one small glass. Its step scatters from glass to glass by 0.6 to 1.2 V, depending on the layer, so only the mean of many is a prediction. A state's shares are as the DFT code divides it among the atoms, and another division would give other shares.", "zero_of_the_shifts": "The blank only adds HfO₂ to HfO₂, which should shift nothing, yet its vacuum step lies 0.41 ± 0.05 V from that of the stack with no layer, for an unknown cause. So the zero of these shifts is unsure by about that much, and those from the blank were mostly more negative than the measured ones. This layer's mean shift is negative from the blank and positive from the stack with no layer, so the calculation doesn't show which way it moves a threshold.", "threshold_shift_of_all_cells_V": {"mean": -0.198, "standard_error": 0.073, "cells": 126, "mean_from_the_stack_with_no_layer": 0.211}, "r2SCAN": {"vacuum_step_hafnia_less_silica_eV": 0.823, "slab_gap_eV": 2.369, "highest_filled_state_shares": {"Si": 0.0, "O": 0.94, "Hf": 0.06, "Ti": 0.0}, "lowest_empty_state_shares": {"Si": 0.01, "O": 0.2, "Hf": 0.02, "Ti": 0.76}, "threshold_shift_V": -2.794, "largest_force_left_eV_per_angstrom": 0.749, "dopants": {"Ti": {"effective_coordination_number": 4.3, "oxygen_bond_angstrom": 1.877, "share_of_its_oxygens_on_Si": 0.3, "share_of_its_oxygens_on_Hf": 0.46}}, "Si_O_Si_bridges": 42, "oxygens_on_one_Si": 11, "O_O_bonds": 0}, "structure_from_the_learned_potentials": {"cell_angstrom": [10.5, 10.5, 30.0], "elements": "Si O Si O O Si Si O Si O O O O Si O Si O O O O Si O Si O O Si Si Si O O O O Si O O Si O O O Si O O O Si O Si O O O O O O O Si Si O O O O O O O Si Si Si O Si O O Si O O O Hf O O O Hf Hf O Hf O O O O O O O O O O Hf O O O Hf O O O Hf O O O O O Hf O O O Hf O Hf O Hf Hf O Hf O O O O O Hf Hf O Hf Hf O O O Hf O Hf Hf O O Hf O O O Hf O Hf Hf Ti Ti O Ti O O O O O O O Ti Ti Ti Ti O O Ti Ti Ti O O O Ti O O O Ti O O O O O O O O", "tags": "000011000110111111111010000111101010110101001101010011001110000000001100122111212212122122211111112122112221221221221211122211112212211221222111111111111111111111111111111111111111", "positions_angstrom": [[4.75, 7.036, 8.645], [2.42, 5.132, 5.899], [0.911, 1.338, 6.164], [9.968, 1.146, 5.395], [7.993, 0.197, 11.986], [7.313, 5.556, 9.35], [4.015, 5.354, 6.277], [6.361, 6.863, 8.855], [9.177, 10.267, 5.828], [1.382, 8.791, 10.04], [4.701, 0.874, 12.222], [8.077, 5.046, 7.998], [3.27, 3.951, 13.152], [3.8, 0.934, 10.905], [8.523, 5.869, 10.375], [1.17, 8.511, 11.692], [2.331, 4.449, 10.658], [0.065, 7.275, 11.69], [4.512, 1.265, 9.484], [1.784, 6.378, 8.896], [2.18, 4.896, 9.182], [4.184, 5.686, 7.886], [3.941, 8.457, 11.255], [8.884, 2.545, 8.11], [4.571, 6.675, 5.489], [6.017, 2.934, 6.252], [1.333, 4.062, 6.493], [5.415, 1.692, 13.405], [2.655, 7.975, 12.138], [6.445, 0.526, 13.982], [3.442, 9.886, 10.682], [9.097, 10.41, 7.468], [0.045, 3.271, 14.112], [2.568, 8.235, 5.508], [2.617, 2.004, 11.269], [8.727, 3.839, 7.136], [0.666, 9.709, 12.645], [7.056, 1.038, 9.694], [7.56, 3.459, 6.047], [9.275, 7.255, 10.669], [10.188, 4.301, 6.499], [6.044, 2.942, 12.564], [1.618, 2.688, 5.658], [0.97, 7.788, 8.861], [9.904, 7.528, 9.211], [8.249, 1.215, 10.782], [4.386, 8.223, 7.585], [8.281, 2.765, 11.27], [6.209, 0.022, 7.504], [9.624, 0.872, 9.937], [0.701, 8.116, 7.326], [10.209, 9.089, 5.308], [0.74, 3.476, 12.608], [2.267, 3.418, 12.034], [6.171, 10.5, 5.874], [0.667, 1.459, 7.764], [8.124, 8.261, 11.154], [6.491, 4.444, 10.251], [4.061, 7.333, 10.053], [5.818, 1.536, 5.412], [7.659, 10.104, 5.298], [1.819, 3.884, 8.014], [4.148, 8.184, 5.962], [5.887, 1.155, 8.613], [1.2, 8.951, 6.022], [4.926, 4.071, 5.859], [9.696, 1.158, 8.354], [5.078, 9.391, 5.372], [0.598, 4.591, 14.995], [7.102, 3.814, 11.688], [1.77, 10.483, 6.034], [5.759, 2.565, 7.822], [4.163, 7.79, 20.839], [4.314, 2.469, 24.278], [0.314, 9.473, 22.69], [6.733, 7.666, 20.949], [6.992, 8.955, 16.255], [5.216, 9.505, 20.611], [6.98, 7.719, 23.175], [1.603, 2.602, 19.202], [4.317, 5.968, 24.277], [3.171, 0.72, 24.7], [9.5, 0.676, 21.016], [5.613, 7.718, 24.647], [4.148, 9.765, 18.868], [0.316, 5.971, 22.689], [5.564, 9.472, 22.691], [6.665, 4.443, 17.596], [0.361, 4.219, 24.644], [8.09, 2.469, 22.886], [8.092, 5.97, 22.884], [8.01, 3.888, 19.155], [5.047, 6.395, 15.889], [4.162, 0.824, 20.788], [3.892, 5.503, 18.812], [5.162, 6.201, 20.494], [6.39, 4.3, 14.896], [6.656, 4.32, 20.757], [8.42, 4.22, 24.697], [10.49, 5.982, 20.646], [5.562, 2.471, 22.691], [3.172, 7.72, 24.699], [4.067, 4.022, 16.332], [1.5, 4.3, 21.058], [0.311, 2.468, 22.687], [9.566, 2.468, 24.274], [3.17, 4.22, 24.702], [5.489, 0.445, 16.692], [5.612, 4.218, 24.647], [9.568, 9.468, 24.278], [0.893, 5.554, 18.883], [9.565, 5.968, 24.274], [0.364, 0.72, 24.646], [8.069, 0.67, 19.616], [1.729, 4.22, 23.174], [2.842, 9.47, 22.887], [2.787, 0.83, 19.22], [5.564, 5.969, 22.69], [7.366, 7.899, 13.788], [9.385, 7.737, 20.686], [9.158, 4.106, 17.204], [8.422, 0.721, 24.702], [4.316, 9.47, 24.276], [6.979, 0.72, 23.176], [1.314, 7.686, 21.054], [0.23, 9.387, 20.524], [7.98, 7.896, 19.216], [7.641, 1.928, 16.245], [2.839, 2.47, 22.889], [2.843, 5.968, 22.887], [5.34, 2.528, 20.552], [5.612, 0.721, 24.649], [1.729, 0.719, 23.172], [10.021, 5.848, 17.476], [4.074, 4.216, 20.907], [8.091, 9.47, 22.893], [1.731, 7.72, 23.173], [1.51, 0.625, 20.915], [8.422, 7.717, 24.701], [0.363, 7.721, 24.645], [6.978, 4.22, 23.173], [9.251, 2.237, 19.053], [5.283, 8.877, 17.429], [0.116, 2.447, 20.584], [4.077, 5.139, 14.485], [4.274, 2.002, 16.542], [5.402, 8.656, 11.908], [0.106, 10.378, 14.348], [6.691, 0.663, 21.116], [6.749, 2.237, 19.142], [10.187, 7.637, 14.496], [9.446, 4.138, 20.729], [4.482, 2.005, 14.678], [4.05, 2.63, 18.894], [1.108, 9.748, 15.689], [1.762, 8.775, 17.057], [7.859, 3.708, 15.848], [8.554, 7.911, 15.44], [5.089, 5.32, 17.295], [5.935, 7.087, 18.502], [2.877, 1.163, 17.075], [7.131, 0.294, 15.649], [7.112, 9.086, 12.397], [1.004, 6.385, 14.843], [9.19, 9.572, 19.06], [9.085, 7.672, 17.267], [8.96, 3.418, 14.363], [2.778, 4.131, 19.594], [0.39, 1.698, 14.441], [6.657, 9.564, 19.039], [7.608, 5.057, 12.597], [6.842, 5.892, 14.001], [8.189, 6.091, 15.444], [3.447, 8.564, 16.678], [8.744, 5.924, 19.09], [5.142, 5.972, 13.315], [8.905, 10.022, 14.959], [2.696, 6.341, 14.368], [1.132, 6.955, 16.6], [1.439, 9.613, 18.709]]}, "structure_after_r2SCAN": {"cell_angstrom": [10.5, 10.5, 30.0], "elements": "Si O Si O O Si Si O Si O O O O Si O Si O O O O Si O Si O O Si Si Si O O O O Si O O Si O O O Si O O O Si O Si O O O O O O O Si Si O O O O O O O Si Si Si O Si O O Si O O O Hf O O O Hf Hf O Hf O O O O O O O O O O Hf O O O Hf O O O Hf O O O O O Hf O O O Hf O Hf O Hf Hf O Hf O O O O O Hf Hf O Hf Hf O O O Hf O Hf Hf O O Hf O O O Hf O Hf Hf Ti Ti O Ti O O O O O O O Ti Ti Ti Ti O O Ti Ti Ti O O O Ti O O O Ti O O O O O O O O", "tags": "000011000110111111111010000111101010110101001101010011001110000000001100122111212212122122211111112122112221221221221211122211112212211221222111111111111111111111111111111111111111", "positions_angstrom": [[4.75, 7.036, 8.645], [2.42, 5.132, 5.899], [0.911, 1.338, 6.164], [9.968, 1.146, 5.395], [8.105, 0.249, 11.964], [7.357, 5.592, 9.358], [4.015, 5.354, 6.277], [6.361, 6.863, 8.855], [9.177, 10.267, 5.828], [1.497, 8.763, 10.004], [4.924, 0.99, 12.05], [8.077, 5.046, 7.998], [3.783, 3.563, 12.791], [3.857, 0.84, 10.87], [8.552, 6.025, 10.326], [1.195, 8.59, 11.654], [2.707, 4.406, 10.491], [-0.121, 7.609, 11.654], [4.483, 1.07, 9.392], [1.739, 6.349, 8.904], [2.355, 4.93, 9.086], [4.184, 5.686, 7.886], [3.959, 8.328, 11.375], [8.884, 2.545, 8.11], [4.571, 6.675, 5.489], [6.017, 2.934, 6.252], [1.333, 4.062, 6.493], [5.769, 1.592, 13.279], [2.591, 7.824, 12.177], [6.586, 0.251, 13.826], [3.492, 9.79, 10.873], [9.097, 10.41, 7.468], [0.53, 3.471, 14.047], [2.568, 8.235, 5.508], [2.632, 1.886, 11.114], [8.727, 3.839, 7.136], [0.947, 9.951, 12.467], [7.057, 1.101, 9.703], [7.56, 3.459, 6.047], [9.169, 7.492, 10.564], [10.188, 4.301, 6.499], [6.529, 2.856, 12.593], [1.618, 2.688, 5.658], [0.97, 7.788, 8.861], [9.891, 7.674, 9.147], [8.324, 1.216, 10.737], [4.386, 8.223, 7.585], [8.555, 2.79, 11.08], [6.209, 0.022, 7.504], [9.661, 0.778, 9.895], [0.701, 8.116, 7.326], [10.209, 9.089, 5.308], [1.159, 3.738, 12.528], [2.557, 3.358, 11.817], [6.171, 10.5, 5.874], [0.667, 1.459, 7.764], [7.906, 8.478, 10.78], [6.639, 4.441, 10.282], [4.073, 7.302, 10.066], [5.818, 1.536, 5.412], [7.659, 10.104, 5.298], [1.819, 3.884, 8.014], [4.148, 8.184, 5.962], [5.887, 1.155, 8.613], [1.2, 8.951, 6.022], [4.926, 4.071, 5.859], [9.696, 1.158, 8.354], [5.078, 9.391, 5.372], [1.064, 4.763, 15.014], [7.425, 3.82, 11.638], [1.77, 10.483, 6.034], [5.759, 2.565, 7.822], [5.036, 7.484, 20.593], [5.192, 2.209, 23.934], [1.191, 9.213, 22.346], [7.604, 7.43, 20.654], [7.748, 8.921, 16.028], [6.082, 9.181, 20.282], [7.858, 7.459, 22.832], [2.527, 2.335, 18.931], [5.194, 5.708, 23.933], [4.048, 0.46, 24.356], [10.358, 0.424, 20.663], [6.49, 7.458, 24.304], [4.896, 9.336, 18.6], [1.194, 5.711, 22.346], [6.442, 9.212, 22.348], [7.423, 4.311, 17.388], [1.239, 3.959, 24.301], [8.968, 2.209, 22.543], [8.97, 5.709, 22.541], [8.906, 3.655, 18.861], [5.901, 6.758, 15.97], [5.055, 0.551, 20.444], [4.744, 5.301, 18.526], [6.035, 5.921, 20.192], [6.708, 4.446, 14.917], [7.524, 4.048, 20.442], [9.298, 3.959, 24.354], [11.375, 5.758, 20.291], [6.439, 2.21, 22.347], [4.05, 7.46, 24.355], [4.611, 4.001, 16.193], [2.378, 4.116, 20.699], [1.188, 2.208, 22.343], [10.443, 2.208, 23.93], [4.047, 3.96, 24.359], [6.126, 0.32, 16.507], [6.489, 3.958, 24.303], [10.446, 9.208, 23.934], [1.768, 5.248, 18.47], [10.443, 5.708, 23.931], [1.242, 0.46, 24.303], [8.926, 0.4, 19.264], [2.606, 3.959, 22.83], [3.72, 9.21, 22.544], [3.635, 0.484, 18.983], [6.442, 5.709, 22.346], [7.744, 7.934, 13.515], [10.231, 7.476, 20.395], [9.834, 3.937, 16.871], [9.3, 0.461, 24.358], [5.194, 9.21, 23.933], [7.856, 0.459, 22.832], [2.175, 7.42, 20.666], [1.056, 9.113, 20.206], [8.826, 7.624, 18.938], [8.026, 1.97, 15.747], [3.717, 2.21, 22.545], [3.721, 5.708, 22.544], [6.238, 2.233, 20.201], [6.49, 0.461, 24.305], [2.606, 0.459, 22.829], [10.917, 5.611, 17.092], [4.924, 3.858, 20.5], [8.968, 9.21, 22.55], [2.608, 7.459, 22.83], [2.37, 0.365, 20.62], [9.299, 7.456, 24.358], [1.241, 7.461, 24.302], [7.856, 3.959, 22.83], [10.138, 1.984, 18.693], [6.035, 8.501, 17.091], [0.965, 2.164, 20.25], [4.694, 4.377, 14.237], [4.916, 1.795, 16.546], [5.386, 8.518, 12.077], [0.611, 10.616, 14.197], [7.567, 0.428, 20.761], [7.646, 2.002, 18.785], [10.807, 7.528, 14.266], [10.332, 3.875, 20.391], [5.029, 2.18, 14.585], [4.973, 2.252, 18.411], [1.714, 9.786, 15.304], [2.589, 8.937, 16.66], [8.354, 3.772, 15.661], [9.222, 7.771, 15.217], [5.874, 5.267, 16.979], [6.793, 6.809, 18.331], [3.53, 0.789, 16.823], [7.653, 0.237, 15.383], [7.146, 9.122, 12.331], [1.829, 6.464, 14.6], [10.028, 9.29, 18.739], [9.85, 7.404, 16.921], [9.444, 3.571, 14.15], [3.578, 3.915, 19.255], [0.968, 1.936, 14.369], [7.485, 9.296, 18.712], [8.004, 5.035, 12.519], [7.161, 6.002, 13.804], [8.621, 6.065, 15.136], [4.208, 8.673, 16.158], [9.675, 5.685, 18.764], [5.538, 5.659, 13.144], [9.445, 10.164, 14.71], [3.439, 5.73, 14.323], [1.939, 7.049, 16.304], [2.223, 9.455, 18.412]]}, "run_times": ["melt and quench of 2 cells with the learned potential PET-MAD, 64 runs (180 atoms): 2,387 to 5,662 s each on 4 vCPUs (AMD EPYC, Intel Xeon).", "r²SCAN relaxation, 128 runs (180 atoms): 97 to 650 s each on 16 vCPUs (AMD EPYC, Intel Xeon).", "HSE06 single point, 4 runs (180 atoms): 464 to 600 s each on 16 vCPUs (AMD EPYC)."]}